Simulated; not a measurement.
{"film": "amorphous In–Ga–Zn oxide (In:Ga:Zn = 2:3:1)", "defect": "one F in place of an O", "method": "Plane-wave PAW DFT in our DFT code, at the one k-point (¼, ¼, ¼) and at the film's own fixed lattice. r²SCAN found the structures, with the middle of a smooth cutoff at 330 eV in the searches and then at 540 eV. HSE06, DD-PBE0 and HISS are single points at those structures, at 510 eV. DD-PBE0 has 1/ε∞ = 0.282 of exact exchange, by the film's calculated ε∞, and HISS is a double range-separated hybrid. An even number of electrons was relaxed without spin, and then tested for a lower magnetic state in r²SCAN, but not in the hybrids. \"HSE06, relaxed\" is no single point, but has each structure converged again in HSE06. At each charge DFT relaxed starting structures about the site. Where a first round of those gave a form of the wanted sort, with an even number of electrons, a learned potential proposed more. The lowest form of that sort was taken, which needn't be the lowest in the cell. Where hops were searched, it then settled, step by step, into any lower minimum that it reaches with its charge kept, either over less than 0.2 eV or, if that minimum is no hop away, by a way no higher than its lowest hop. The film wasn't annealed about it. At +1 it's the ion F⁻ at the chosen O's site, or within 2.5 Å of it. At −1, r²SCAN searched for a form that traps two further electrons on metals, of which one lies within 4.2 Å of that site or of the ion. Where there is none, or the level (+1/−1) lies over the conduction edge, it's a shallow donor as far as this search shows, and any such trap is at most metastable. Its starts had the ion at or beside its site, so that form and level are for an ion that has had no time to diffuse away. Parting into a neutral vacancy and a distant ion is often lower, and is estimated apart, where both were calculated. That adds the vacancy's formation energy to that of the added ion that is its cell's lowest in r²SCAN, with no interaction or barrier. Charge 0 wasn't searched, since all three traps of one electron that we tested gave it to the band in a larger cell. A formation energy has the Fermi level at the same method's conduction edge, counts F from ½F₂ and O from ½O₂ at rest, and has Kumagai and Oba's correction for a charge's images. A level (q/q′) is the Fermi level at which those charges' lowest forms tie. Unless they say otherwise, levels are counted from the same method's conduction edge in the perfect cell, with its atoms at rest, so a positive one is in the band. The valence edge is that cell's highest filled level, and a level under it means that the holes would rather be in the band. Two charges' forms may lie at different places, and what is calculated from both then includes the energy of that move. A site that has no such form, as one that traps nothing, has no value. Two sites that lead to one form count once. Each quantity is over the sites that have it in all the methods shown, if there are at least four, and a method that lacks over a fifth of its sites isn't shown. Any groups are by the metals about the defect's anion, or for a level or a filling about the O that was taken out.", "film's_making": "The film is modelled by 8 cubic, periodic and stoichiometric cells of 174 atoms, with no surface and no hydrogen of their own. A learned potential cooled each from a melt, at 10 K/ps from 1,900 to 700 K, at no pressure. r²SCAN relaxed the cells to zero pressure, though a cube keeps a shear stress of about 1 GPa, and aged them: it put a vacancy (neutral, and +2) or a proton at each O, or a hydride beside each metal atom, relaxed, undid that and relaxed again, and kept any form that was over 0.04 eV lower with no O–O or metal–metal bond. A wider search can still find lower ones. A sputtered or ALD film isn't made so, and its structure may differ.", "known_errors": {"levels": "At 30 sites of ten such defects in three compositions, r²SCAN's search was repeated with up to twice the starts and other random shakes. Of their 55 forms, 51 kept their energy within 0.05 eV. The other four differed by 0.3 to 0.5 eV (20 to 35% of r²SCAN's mean gap), two each way, so a search can miss a lower form. The two that fell were among the five traps beside F or Cl, so the level (+1/−1) may well be too high, there by 0.15 eV. In cells four times as large, relaxed again in r²SCAN at the lower cutoff and with no new search, 55 formation energies moved by 0.13 eV, and 39 levels by 0.12 (root mean squares; both about 9% of that gap). Those of charged added O, of two holes and of two trapped electrons moved by up to 0.5. At the same structures, 16 r²SCAN levels differed in VASP by 0.04 eV, and 47 formation energies by 0.08 (root mean squares; 3 and 6% of that gap). From each method's conduction edge, 27 two-electron levels of added O, and of N, F or Cl in an O's place, lay on average 0.60 eV higher in r²SCAN than in the RPA with G₀W₀'s edge, and 0.42 higher in HSE06 (20 and 14% of G₀W₀'s gap). DD-PBE0's and HISS's differed from the RPA's by 2 and 4% of it (root mean squares)."}, "lab_check": {"levels": "No energy or level of this defect in an amorphous film was compared with a measurement, so those and their trends with composition are unchecked. In crystals, the enthalpies of making ZnF₂ and GaF₃ from their metals' oxides and F₂, with O₂ given off, were compared with measured ones, at 298 K and with r²SCAN's harmonic modes. HSE06's were 2.5% off (0.05 eV for each F; a root mean square), within our bar of 0.2 eV, r²SCAN's and DD-PBE0's 3%, and HISS's 6%. In crystalline In₂O₃ and ZnO, r²SCAN's search found no form that traps further electrons. That agrees with measured films of In₂O₃ and (Mg,Zn)O, in which F is a shallow donor, though most of their F gives no carrier. HSE06's gap of amorphous InGaZnO₄ is 21% under measured ones, and DD-PBE0's and HISS's are 8 to 9% over."}, "density_g/cm³": 5.81, "sites": "16 in 8 cells, each an O that was chosen at random, apart from its cell's others", "of_which_are_in_a_lower_form_of_their_cell,_to_which_the_defect_led,_and_needn't_be_typical": 1, "of_which_had_their_hops_searched,_and_so_could_settle_lower": 15, "mean_gap_eV": {"r²SCAN": 1.56, "HSE06": 2.67, "DD-PBE0": 3.69, "HISS": 3.63, "HSE06, relaxed": 2.74}, "sites_with_a_form_from_r²SCAN's_search,_by_charge": {"+1": 16, "−1": 16}, "sites_with_both_even_charges,_by_the_stablest_at_the_conduction_edge": {"r²SCAN": {"+1": 16}, "HSE06": {"+1": 15}, "HSE06, relaxed": {"+1": 15}}, "the level (+1/−1) from the conduction edge, in eV": {"sites": 16, "mean": {"r²SCAN": 0.86, "HSE06": 0.68, "DD-PBE0": 0.28, "HISS": 0.42, "HSE06, relaxed": 0.64}, "standard_deviation": {"r²SCAN": 0.37, "HSE06": 0.39, "DD-PBE0": 0.4, "HISS": 0.43, "HSE06, relaxed": 0.39}, "least": {"r²SCAN": 0.14, "HSE06": -0.01, "DD-PBE0": -0.42, "HISS": -0.28, "HSE06, relaxed": -0.05}, "most": {"r²SCAN": 1.42, "HSE06": 1.26, "DD-PBE0": 0.87, "HISS": 1.09, "HSE06, relaxed": 1.22}, "HSE06's_mean_by_the_metals": {"In2Ga2": "0.64 at 4 sites", "InGa2": "0.73 at 6 sites"}, "note": "At 7 of the 16 the trap is shallow in r²SCAN, and a larger cell may not hold it."}, "the formation energy at charge +1, in eV": {"sites": 16, "mean": {"r²SCAN": -0.94, "HSE06": -0.73, "DD-PBE0": -0.31, "HISS": -0.36, "HSE06, relaxed": -0.67}, "standard_deviation": {"r²SCAN": 0.39, "HSE06": 0.4, "DD-PBE0": 0.42, "HISS": 0.48, "HSE06, relaxed": 0.4}, "least": {"r²SCAN": -1.76, "HSE06": -1.56, "DD-PBE0": -1.17, "HISS": -1.3, "HSE06, relaxed": -1.53}, "most": {"r²SCAN": -0.28, "HSE06": -0.02, "DD-PBE0": 0.42, "HISS": 0.5, "HSE06, relaxed": 0.03}, "HSE06's_mean_by_the_metals": {"In2Ga": "-0.80 at 3 sites", "InGa": "-0.79 at 6 sites"}}, "the formation energy at charge −1, in eV": {"sites": 16, "mean": {"r²SCAN": 0.78, "HSE06": 0.64, "DD-PBE0": 0.24, "HISS": 0.48, "HSE06, relaxed": 0.6}, "standard_deviation": {"r²SCAN": 0.68, "HSE06": 0.68, "DD-PBE0": 0.68, "HISS": 0.7, "HSE06, relaxed": 0.68}, "least": {"r²SCAN": -0.54, "HSE06": -0.63, "DD-PBE0": -1.03, "HISS": -0.81, "HSE06, relaxed": -0.66}, "most": {"r²SCAN": 1.71, "HSE06": 1.58, "DD-PBE0": 1.22, "HISS": 1.6, "HSE06, relaxed": 1.55}, "HSE06's_mean_by_the_metals": {"In2": "0.21 at 3 sites", "InGa": "0.77 at 7 sites"}, "note": "At 7 of the 16 the trap is shallow in r²SCAN, and a larger cell may not hold it."}, "the Fermi level at which the ion at charge +1 would take two electrons and part into a neutral vacancy and a distant ion, from the conduction edge, in eV": {"sites": 13, "mean": {"r²SCAN": 0.61, "HSE06": 0.44, "DD-PBE0": 0.03, "HISS": 0.16, "HSE06, relaxed": 0.4}, "standard_deviation": {"r²SCAN": 0.27, "HSE06": 0.28, "DD-PBE0": 0.28, "HISS": 0.32, "HSE06, relaxed": 0.28}, "least": {"r²SCAN": -0.02, "HSE06": -0.16, "DD-PBE0": -0.57, "HISS": -0.45, "HSE06, relaxed": -0.2}, "most": {"r²SCAN": 0.99, "HSE06": 0.84, "DD-PBE0": 0.44, "HISS": 0.62, "HSE06, relaxed": 0.81}, "HSE06's_mean_by_the_metals": {"In2Ga2": "0.62 at 3 sites", "InGa2": "0.42 at 4 sites"}, "note": "At 1 of the 13 the vacancy is shallow in r²SCAN."}, "the energy of filling the same site's vacancy from ½F₂, from charge 0 to +1, with electrons at the conduction edge, in eV": {"sites": 13, "mean": {"r²SCAN": -4.65, "HSE06": -4.24, "DD-PBE0": -3.9, "HISS": -4.3, "HSE06, relaxed": -4.19}, "standard_deviation": {"r²SCAN": 0.46, "HSE06": 0.47, "DD-PBE0": 0.48, "HISS": 0.54, "HSE06, relaxed": 0.47}, "least": {"r²SCAN": -5.44, "HSE06": -5.01, "DD-PBE0": -4.69, "HISS": -5.2, "HSE06, relaxed": -4.94}, "most": {"r²SCAN": -3.66, "HSE06": -3.24, "DD-PBE0": -2.88, "HISS": -3.26, "HSE06, relaxed": -3.2}, "HSE06's_mean_by_the_metals": {"In2Ga2": "-4.49 at 3 sites", "InGa2": "-4.21 at 4 sites"}}, "the energy of filling the same site's vacancy from ½F₂, from charge +2 to +1, with electrons at the conduction edge, in eV": {"sites": 13, "mean": {"r²SCAN": -4.57, "HSE06": -4.6, "DD-PBE0": -5.1, "HISS": -5.36, "HSE06, relaxed": -4.63}, "standard_deviation": {"r²SCAN": 0.45, "HSE06": 0.45, "DD-PBE0": 0.45, "HISS": 0.49, "HSE06, relaxed": 0.46}, "least": {"r²SCAN": -5.12, "HSE06": -5.17, "DD-PBE0": -5.69, "HISS": -6.08, "HSE06, relaxed": -5.21}, "most": {"r²SCAN": -3.43, "HSE06": -3.5, "DD-PBE0": -4.01, "HISS": -4.29, "HSE06, relaxed": -3.48}, "HSE06's_mean_by_the_metals": {"In2Ga2": "-4.73 at 3 sites", "InGa2": "-4.68 at 4 sites"}}}